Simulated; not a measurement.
{"formula": "Sr3MoO6", "space_group": "P2_1/c", "property": "effective masses", "method": {"name": "r²SCAN without spin–orbit coupling or phonons, as the bare bands' conductivity masses, averaged over each edge's carriers at 300 K", "program": "The DFT code and BoltzTraP2 26.3.1"}, "notes": ["A carrier's mass is the harmonic mean over directions.", "The distance to the next band is the least at one k-point, among the states within 0.1 eV of the edge.", "Coordinates of k are in the reciprocal axes of the conventional cell.", "The remaining notes are on the crystal's structure and ground state.", "The gap in r²SCAN is typically 20 to 30% too narrow, by our tests."], "caution": "Some of these results are doubtful; see the notes after them.", "structure": {"cell": {"a": 5.81, "b": 6.068, "c": 10.153, "beta": 124.81}, "sites": [["Sr", "2a", 0, 0, 0], ["Sr", "4e", 0.2601, 0.0533, 0.7455], ["Mo", "2d", 0.5, 0, 0.5], ["O", "4e", 0.1804, 0.0461, 0.2828], ["O", "4e", 0.2761, 0.673, 0.0453], ["O", "4e", 0.3985, 0.237, 0.0645]], "relaxed_in": "r²SCAN", "starting_structure": "a calculated one from the Alexandria database"}, "values": {"electron_mass_mₑ": 1.2, "electron_masses_by_direction_mₑ": {"along b": 0.95, "at 10° from a": 1.1, "at 10° from the normal to the ab plane": 2.1}, "electron_density_of_states_mass_mₑ": 1.4, "effective_density_of_conduction_states_at_300_K_per_cm3": 4e+19, "conduction_bottom_at": "Γ", "distance_to_the_next_conduction_band_eV": 0.0, "hole_mass_mₑ": 5.2, "hole_masses_by_direction_mₑ": {"at 15° from the normal to the ab plane": 4.3, "along b": 4.4, "at 15° from a": 9.1}, "hole_density_of_states_mass_mₑ": 12, "effective_density_of_valence_states_at_300_K_per_cm3": 1e+21, "valence_top_at": "zone-boundary point k = (0, 0.5, 0.5)", "distance_to_the_next_valence_band_eV": 0.0}, "ground_state": {"method": "r²SCAN", "program": "dft", "energy_above_hull_meV_per_atom": 13, "magnetic_order": "none"}, "notes_on_the_results": {"notes": ["Two bands meet at the valence top.", "The remaining notes are on the crystal's structure and ground state.", "The crystal lies 13 meV per atom above another structure of this formula, one built by analogy with a form of Sr₃WO₆, in space group P1."], "on_the_method": {"known_error": "We have no test on bands as narrow as its holes', whose masses depend strongly on the functional, and whose real carriers often hop as small polarons, while in our tests the electrons' masses of 12 semiconductors were 8% off HSE06's."}}, "run_times": {"this_property": ["r²SCAN single point with band energies, 5 runs (20 atoms, 36 k-points): from 9 s (bands at 63 k-points) to 39 s (bands at 258 k-points) on 16 vCPUs, summing to 2.1 min.", "r²SCAN single point with band energies (20 atoms, 36 k-points, bands at 1 k-point): 12 s on 4 vCPUs (Intel Xeon).", "BoltzTraP2, band interpolation and Boltzmann transport (20 atoms, 11 bands, 579 irreducible k-points): 6 s on 4 vCPUs (Intel Xeon).", "Together these used 35 vCPU-minutes."]}}